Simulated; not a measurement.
{"formula": "Ge5Se4S", "space_group": "C2/m", "property": "phonon spectrum", "method": {"name": "harmonic phonons by finite displacements in r²SCAN", "program": "Our DFT code for the forces and phonopy 4.13 for the interpolation, with our own scripts for the force constants and sums", "known_error": "In our tests of r²SCAN, 11 of 136 crystals with a measured structure had an imaginary mode, and in 7 crystals whose lowest mode was at 20i to 73i cm⁻¹, VASP's lay within 9 cm⁻¹ of it."}, "notes": ["The force constants are from frozen waves at 6 distinct wavevectors, on a superlattice that is at least 7 Å across.", "The electrons are smeared by 0.15 eV, which weakens any anomaly that comes from the Fermi surface.", "The zone's boundary is listed only where a wave doubles the cell.", "The dispersion's lines are in the reciprocal axes of the conventional cell, and run from Γ up to the wave that doubles the primitive cell. A point with * is interpolated, which is least sure for the lowest branches, and can make a real mode imaginary. On a superlattice under 10 Å across, a low mode with * can be off by half or more, as one was in our test of HfVGe.", "A negative frequency is an imaginary one.", "Wavevectors q are in the reciprocal axes of the conventional cell."], "caution": "Some of these results are doubtful; see the notes after them.", "values": {"has_imaginary_modes": null, "highest_frequency_cm-1": 226, "optical_frequencies_at_gamma_cm-1": null, "frequencies_at_zone_boundary_cm-1": null, "dispersion_cm-1": null, "density_of_states": null, "mean_frequency_cm-1": null, "zero_point_energy_meV_per_atom": null, "vibrational_entropy_J_per_K_mol_atoms": null, "isochoric_heat_capacity_J_per_K_mol_atoms": null}, "structure": {"cell": {"a": 13.07, "b": 3.947, "c": 9.663, "beta": 119.5}, "sites": [["Ge", "2a", 0, 0, 0], ["Ge", "4i", 0.1965, 0, 0.7944], ["Ge", "4i", 0.4025, 0, 0.5953], ["Se", "4i", 0.1983, 0, 0.3027], ["Se", "4i", 0.3979, 0, 0.0983], ["S", "2c", 0, 0, 0.5]], "relaxed_in": "r²SCAN", "starting_structure": "a calculated one from the Alexandria database"}, "ground_state": {"method": "r²SCAN", "program": "our DFT code", "energy_above_hull_meV_per_atom": 120, "magnetic_order": "none"}, "notes_on_the_results": {"notes": ["The imaginary modes weren't calculated again with more k-points, although too few can make one where the bands are steep.", "It isn't settled whether any mode is imaginary. The lowest calculated mode is 126i cm⁻¹ at Γ. It has 48% of its kinetic energy on Ge, 35% on Se and 17% on S, and moves the atoms mostly along b. S moves furthest.", "This metal's bands cross so steeply that the k-mesh of its ground state shows a gap. In our test on such a metal, KMo₃Se₃, a strongly imaginary mode vanished with three times the k-points along its chains, so only the highest frequency counts as a value.", "The sums over the modes don't count as values, since they need every mode to be real, which is in doubt. With every imaginary mode, which is 10.4% of all, taken as a real one of the same size, the sums over the zone give a mean frequency of 103 cm⁻¹, a zero-point energy of 19.2 meV per atom, and at 298 K an entropy of 45.6 and a heat capacity of 24.3 J/(K·mol of atoms).", "It's calculated as a metal, without LO–TO splitting, so if the real crystal has a gap, the top of each band of modes may be too low.", "The remaining notes are on the crystal's structure and ground state.", "The ground state's bands, in r²SCAN, touch or overlap only slightly, and that functional can close a real gap."]}, "run_times": {"this_property": ["Our DFT code, r²SCAN single point, 90 runs: from 28 s (10 atoms, 336 k-points) to 80 s (20 atoms, 168 k-points) on 16 vCPUs (AMD EPYC), summing to 84 min.", "phonopy, phonon spectrum and thermal properties from given force constants (10 atoms): 2 s on 4 vCPUs (Intel Xeon).", "phonopy, phonon density of states from given force constants (10 atoms): 1 s on 4 vCPUs (Intel Xeon).", "phonopy, phonon dispersion from given force constants (10 atoms): 1 s on 4 vCPUs (Intel Xeon).", "Together these used 22 vCPU-hours."]}}